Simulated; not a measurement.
{"pair": "H–Mn", "atomic_numbers": [1, 25], "series": ["Short-range repulsion between H and another atom", "Short-range repulsion between Mn and another atom"], "about": "The energy of two neutral atoms as they're pushed together, over that of the separate atoms in the same method. It sets how an ion scatters and slows in plasma etching, sputtering and implantation. Each value is that of the lowest electronic state found with the nuclei at rest. A real collision can be too fast to stay in that state, and can eject electrons, and in a solid the neighbours change the last few eV.", "method": "All-electron calculations in PySCF, spin-unrestricted, with scalar relativity (spin-free X2C), Gaussian nuclei, density fitting and no spin–orbit coupling. The basis is Dyall's uncontracted all-electron triple-zeta one, to which we added even-tempered diffuse functions, and d and f functions in its gaps. It has no counterpoise correction. Of the functionals, r²SCAN is the main one, and only ωB97M-V has a term for dispersion.", "search": "At each distance r²SCAN searched the spins and the numbers of filled σ, π, δ and φ orbitals, in the like double-zeta basis, with real orbitals and the symmetry C2v. It moved one electron at a time, tried the neighbouring distances' configurations and orbitals, and tried opposite spins on the two atoms. The other methods ranked up to twelve of its configurations within 2 eV of its lowest, in that basis. Its own lowest few and each of theirs were then run in the triple-zeta basis, where each method gives its lowest. They all start from r²SCAN's orbitals, so they can miss a state that it puts higher or lacks, as where Hartree–Fock would part the two spins further, or slide into another of the same symmetry. No solution's stability was tested, so one may be a saddle point, and too high. For each free atom, up to eight within 2 eV were run in every method. A d-block atom was also run from every high-spin filling of its s and d orbitals, and of their hybrids. Under about 100 eV, Hartree–Fock then made a like search of its own for the pair, and gives the lower of its two results. MP2 and CCSD(T) weren't run on that search's states.", "correlated_methods": "CCSD(T) is unrestricted MP2 in the triple-zeta basis, plus the difference between CCSD(T) and MP2 in the double-zeta one, without its highest empty orbitals. For the pair it's the lowest over the configurations that are lowest in r²SCAN, ωB97M-V or MP2. A run with an amplitude over 0.6 has broken down, and isn't counted, for the pair or for an atom. CCSD(T) also needs the same Hartree–Fock determinant in both bases. So under 100 eV it isn't given where a jump in the difference between their MP2 correlation energies suggests otherwise, as at about 0.2% of points. MP2 and CCSD(T) correlate all 26 electrons.", "formulas": "ZBL, Kr–C and Molière aren't calculations of this pair. They're the general screened Coulomb formulas that simulators of sputtering and implantation use, with the last two on Firsov's screening length, as in SDTrimSP's manual (Mutzke et al., report IPP 2019-02).", "numerical_checks": "A sample of 89 pairs was searched again, about twice as widely. Atoms with open d shells are the hardest to search, and there is one such atom in 39 of those pairs, and two in 14. Of the sample's 1845 distances, the second search was over 0.05 eV lower at 5 (at worst by 0.08 eV, for Mg–La at 2.2 Å, or 4% of its energy of 2.11 eV), and the first at 4 (at worst by 0.12 eV, for Br–Zr at 2 Å, or 7.1% of its energy of -1.67 eV). At 24 test geometries of 12 pairs, a much finer grid, exact integrals on the same density, and dropping fewer nearly dependent functions each moved r²SCAN's repulsion by at most 0.004 eV, and at most 0.7%.", "lab_check": "This sort of pair hasn't been checked against measurements, which we have only for pairs of noble gases. Pairs of noble gases missed our check against 26 curves of 14 pairs, which were fitted to the scattering of fast beams between 1954 and 1974, and mostly come from one review (Leonas, Sov. Phys. Usp. 15, 266 (1973)). At the middles of those curves, from 0.4 to 78 eV, r²SCAN's closest approach is off by a mean 5.4% (the mark was 5%, the signed mean is +3.7% and the worst 13%), CCSD(T)'s by 5.4% and the ZBL formula's by 9.7%. In its changes between pairs, of a mean 0.61 Å, r²SCAN is off by 21% (the mark was a third), with the right sign in 219 of the 222 over 0.1 Å.", "doubts": ["Some of these results are doubtful; see the notes after them."], "free_atoms_in_r²SCAN": {"H": {"spin": 1, "highest_filled_level_eV": -8.03}, "Mn": {"spin": 5, "highest_filled_level_eV": -4.55}}, "energies_eV": [{"distance_Å": 0.05, "r²SCAN": 5046.9, "LDA": 5046.5, "PBE0": 5047.2, "ωB97M-V": 5047.4, "Hartree–Fock": 5049.8, "MP2": 5047.6, "CCSD(T)": 5047.7, "ZBL": 5098.9, "Kr–C": 5199.9, "Molière": 4948.4}, {"distance_Å": 0.07, "r²SCAN": 3203.3, "LDA": 3202.8, "PBE0": 3203.5, "ωB97M-V": 3203.7, "Hartree–Fock": 3206.0, "MP2": 3203.7, "CCSD(T)": 3203.9, "ZBL": 3236.2, "Kr–C": 3305.1, "Molière": 3143.7}, {"distance_Å": 0.1, "r²SCAN": 1902.4, "LDA": 1901.8, "PBE0": 1902.5, "ωB97M-V": 1902.5, "Hartree–Fock": 1904.9, "MP2": 1902.6, "CCSD(T)": 1902.8, "ZBL": 1925.2, "Kr–C": 1966.3, "Molière": 1875.0}, {"distance_Å": 0.125, "r²SCAN": 1346.0, "LDA": 1345.0, "PBE0": 1345.9, "ωB97M-V": 1346.0, "Hartree–Fock": 1348.3, "MP2": 1346.1, "CCSD(T)": 1346.3, "ZBL": 1358.5, "Kr–C": 1387.3, "Molière": 1325.7}, {"distance_Å": 0.15, "r²SCAN": 1002.5, "LDA": 1001.2, "PBE0": 1002.4, "ωB97M-V": 1002.4, "Hartree–Fock": 1004.8, "MP2": 1002.6, "CCSD(T)": 1002.8, "ZBL": 1005.4, "Kr–C": 1027.5, "Molière": 983.3}, {"distance_Å": 0.2, "r²SCAN": 608.5, "LDA": 607.2, "PBE0": 608.4, "ωB97M-V": 608.5, "Hartree–Fock": 610.8, "MP2": 608.8, "CCSD(T)": 608.9, "ZBL": 603.8, "Kr–C": 620.3, "Molière": 595.2}, {"distance_Å": 0.25, "r²SCAN": 392.7, "LDA": 391.4, "PBE0": 392.6, "ωB97M-V": 392.6, "Hartree–Fock": 394.7, "MP2": 392.9, "CCSD(T)": 393.0, "ZBL": 392.5, "Kr–C": 407.1, "Molière": 392.7}, {"distance_Å": 0.3, "r²SCAN": 261.5, "LDA": 260.4, "PBE0": 261.4, "ωB97M-V": 261.4, "Hartree–Fock": 263.3, "MP2": 261.6, "CCSD(T)": 261.7, "ZBL": 268.7, "Kr–C": 282.2, "Molière": 274.9}, {"distance_Å": 0.35, "r²SCAN": 178.3, "LDA": 177.5, "PBE0": 178.2, "ωB97M-V": 178.2, "Hartree–Fock": 180.0, "MP2": 178.4, "CCSD(T)": 178.5, "ZBL": 191.1, "Kr–C": 203.3, "Molière": 201.1}, {"distance_Å": 0.4, "r²SCAN": 124.3, "LDA": 123.7, "PBE0": 124.2, "ωB97M-V": 124.1, "Hartree–Fock": 126.0, "MP2": 124.4, "CCSD(T)": 124.5, "ZBL": 139.8, "Kr–C": 150.7, "Molière": 152.0}, {"distance_Å": 0.45, "r²SCAN": 88.48, "LDA": 87.97, "PBE0": 88.43, "ωB97M-V": 88.35, "Hartree–Fock": 90.21, "MP2": 88.62, "CCSD(T)": 88.7, "ZBL": 104.7, "Kr–C": 114.2, "Molière": 117.9}, {"distance_Å": 0.5, "r²SCAN": 64.24, "LDA": 63.68, "PBE0": 64.19, "ωB97M-V": 64.12, "Hartree–Fock": 66.03, "MP2": 64.38, "CCSD(T)": 64.48, "ZBL": 80.0, "Kr–C": 88.07, "Molière": 93.32}, {"distance_Å": 0.6, "r²SCAN": 35.58, "LDA": 34.9, "PBE0": 35.56, "ωB97M-V": 35.51, "Hartree–Fock": 37.61, "MP2": 35.74, "CCSD(T)": 35.87, "ZBL": 48.91, "Kr–C": 54.66, "Molière": 61.12}, {"distance_Å": 0.7, "r²SCAN": 20.53, "LDA": 19.77, "PBE0": 20.57, "ωB97M-V": 20.54, "Hartree–Fock": 22.89, "MP2": 20.75, "CCSD(T)": 20.92, "ZBL": 31.39, "Kr–C": 35.46, "Molière": 41.73}, {"distance_Å": 0.8, "r²SCAN": 11.88, "LDA": 11.09, "PBE0": 12.01, "ωB97M-V": 11.98, "Hartree–Fock": 14.54, "MP2": 12.18, "CCSD(T)": 12.37, "ZBL": 20.92, "Kr–C": 23.81, "Molière": 29.3}, {"distance_Å": 0.9, "r²SCAN": 6.577, "LDA": 5.794, "PBE0": 6.769, "ωB97M-V": 6.747, "Hartree–Fock": 9.413, "MP2": 7.039, "CCSD(T)": 7.141, "ZBL": 14.35, "Kr–C": 16.44, "Molière": 20.99}, {"distance_Å": 1.0, "r²SCAN": 3.214, "LDA": 2.455, "PBE0": 3.455, "ωB97M-V": 3.428, "Hartree–Fock": 5.999, "MP2": 4.072, "CCSD(T)": 3.853, "ZBL": 10.07, "Kr–C": 11.61, "Molière": 15.25}, {"distance_Å": 1.1, "r²SCAN": 1.07, "LDA": 0.344, "PBE0": 1.345, "ωB97M-V": 1.311, "Hartree–Fock": 3.569, "MP2": 2.222, "CCSD(T)": 1.771, "ZBL": 7.205, "Kr–C": 8.355, "Molière": 11.21}, {"distance_Å": 1.2, "r²SCAN": -0.276, "LDA": -0.962, "PBE0": 0.018, "ωB97M-V": -0.023, "Hartree–Fock": 1.686, "MP2": 0.901, "CCSD(T)": 0.428, "ZBL": 5.236, "Kr–C": 6.109, "Molière": 8.31}, {"distance_Å": 1.3, "r²SCAN": -1.091, "LDA": -1.733, "PBE0": -0.792, "ωB97M-V": -0.839, "Hartree–Fock": 0.385, "MP2": -0.125, "CCSD(T)": -0.423, "ZBL": 3.857, "Kr–C": 4.525, "Molière": 6.207}], "closest_approach": {"about": "The turning point of a head-on collision with that energy in the centre-of-mass frame, by interpolating each method's energies.", "values": [{"energy_eV": 1, "distance_Å": {"r²SCAN": 1.104, "LDA": 1.064, "PBE0": 1.122, "ωB97M-V": 1.119, "Hartree–Fock": 1.243, "MP2": 1.192, "CCSD(T)": 1.152, "ZBL": 1.791, "Kr–C": 1.855, "Molière": 1.967}, "formulas'_errors_in_%_of_r²SCAN's_distance": {"ZBL": 62.2, "Kr–C": 68.0, "Molière": 78.2}, "of_the_methods_but_Hartree–Fock": {"spread_in_%_of_r²SCAN's_distance": 11.7, "against_ZBL": "all stop the atoms closer together"}}, {"energy_eV": 3, "distance_Å": {"r²SCAN": 1.008, "LDA": 0.98, "PBE0": 1.018, "ωB97M-V": 1.017, "Hartree–Fock": 1.128, "MP2": 1.053, "CCSD(T)": 1.036, "ZBL": 1.385, "Kr–C": 1.443, "Molière": 1.558}, "formulas'_errors_in_%_of_r²SCAN's_distance": {"ZBL": 37.4, "Kr–C": 43.1, "Molière": 54.5}, "of_the_methods_but_Hartree–Fock": {"spread_in_%_of_r²SCAN's_distance": 7.3, "against_ZBL": "all stop the atoms closer together"}}, {"energy_eV": 10, "distance_Å": {"r²SCAN": 0.83, "LDA": 0.817, "PBE0": 0.833, "ωB97M-V": 0.833, "Hartree–Fock": 0.886, "MP2": 0.836, "CCSD(T)": 0.84, "ZBL": 1.002, "Kr–C": 1.045, "Molière": 1.138}, "formulas'_errors_in_%_of_r²SCAN's_distance": {"ZBL": 20.7, "Kr–C": 25.8, "Molière": 37.0}, "of_the_methods_but_Hartree–Fock": {"spread_in_%_of_r²SCAN's_distance": 2.7, "against_ZBL": "all stop the atoms closer together"}}, {"energy_eV": 30, "distance_Å": {"r²SCAN": 0.631, "LDA": 0.626, "PBE0": 0.631, "ωB97M-V": 0.63, "Hartree–Fock": 0.644, "MP2": 0.632, "CCSD(T)": 0.632, "ZBL": 0.711, "Kr–C": 0.741, "Molière": 0.793}, "formulas'_errors_in_%_of_r²SCAN's_distance": {"ZBL": 12.7, "Kr–C": 17.5, "Molière": 25.8}, "of_the_methods_but_Hartree–Fock": {"spread_in_%_of_r²SCAN's_distance": 1.0, "against_ZBL": "all stop the atoms closer together"}}, {"energy_eV": 100, "distance_Å": {"r²SCAN": 0.4316, "LDA": 0.4309, "PBE0": 0.4316, "ωB97M-V": 0.4314, "Hartree–Fock": 0.4342, "MP2": 0.4318, "CCSD(T)": 0.432, "ZBL": 0.4584, "Kr–C": 0.4751, "Molière": 0.4848}, "formulas'_errors_in_%_of_r²SCAN's_distance": {"ZBL": 6.2, "Kr–C": 10.1, "Molière": 12.3}, "of_the_methods_but_Hartree–Fock": {"spread_in_%_of_r²SCAN's_distance": 0.3, "against_ZBL": "all stop the atoms closer together"}}, {"energy_eV": 300, "distance_Å": {"r²SCAN": 0.2827, "LDA": 0.2823, "PBE0": 0.2827, "ωB97M-V": 0.2827, "Hartree–Fock": 0.2835, "MP2": 0.2828, "CCSD(T)": 0.2828, "ZBL": 0.2849, "Kr–C": 0.2912, "Molière": 0.2871}, "formulas'_errors_in_%_of_r²SCAN's_distance": {"ZBL": 0.8, "Kr–C": 3.0, "Molière": 1.6}, "of_the_methods_but_Hartree–Fock": {"spread_in_%_of_r²SCAN's_distance": 0.2, "against_ZBL": "all stop the atoms closer together"}}, {"energy_eV": 1000, "distance_Å": {"r²SCAN": 0.1502, "LDA": 0.1501, "PBE0": 0.1502, "ωB97M-V": 0.1502, "Hartree–Fock": 0.1504, "MP2": 0.1502, "CCSD(T)": 0.1503, "ZBL": 0.1505, "Kr–C": 0.1524, "Molière": 0.1485}, "formulas'_errors_in_%_of_r²SCAN's_distance": {"ZBL": 0.2, "Kr–C": 1.5, "Molière": -1.1}, "of_the_methods_but_Hartree–Fock": {"spread_in_%_of_r²SCAN's_distance": 0.1, "against_ZBL": "all stop the atoms closer together"}}, {"energy_eV": 3000, "distance_Å": {"r²SCAN": 0.0733, "LDA": 0.0733, "PBE0": 0.0733, "ωB97M-V": 0.0733, "Hartree–Fock": 0.0734, "MP2": 0.0733, "CCSD(T)": 0.0733, "ZBL": 0.0739, "Kr–C": 0.075, "Molière": 0.0724}, "formulas'_errors_in_%_of_r²SCAN's_distance": {"ZBL": 0.7, "Kr–C": 2.3, "Molière": -1.3}, "of_the_methods_but_Hartree–Fock": {"spread_in_%_of_r²SCAN's_distance": 0.0, "against_ZBL": "all stop the atoms closer together"}}]}, "momentum_transfer_cross_section": {"about": "The classical scattering integral of 1 − cos θ over the impact area, at that energy in the centre-of-mass frame, by our own quadrature. A calculated curve counts only where it's positive, so the pair's attraction is left out. The nuclear stopping is the energy that the moving atom loses to one at rest, integrated over the impact area, and so is that area times half its loss in a head-on collision. It's for the elements' mean masses, and leaves out electronic stopping.", "values": [{"energy_eV": 100, "area_Å²": {"r²SCAN": 0.766, "LDA": 0.763, "PBE0": 0.765, "ωB97M-V": 0.765, "Hartree–Fock": 0.78, "MP2": 0.765, "CCSD(T)": 0.767, "ZBL": 0.899, "Kr–C": 0.973, "Molière": 1.06}, "formulas'_errors_in_%_of_r²SCAN's_area": {"ZBL": 17.3, "Kr–C": 27.0, "Molière": 38.8}, "nuclear_stopping": {"H on Mn": {"energy_in_the_laboratory_eV": 102, "eV_Å²": {"r²SCAN": 2.76, "ZBL": 3.24}}, "Mn on H": {"energy_in_the_laboratory_eV": 5550, "eV_Å²": {"r²SCAN": 151.0, "ZBL": 177.0}}}}, {"energy_eV": 300, "area_Å²": {"r²SCAN": 0.353, "LDA": 0.352, "PBE0": 0.353, "ωB97M-V": 0.353, "Hartree–Fock": 0.355, "MP2": 0.353, "CCSD(T)": 0.353, "ZBL": 0.375, "Kr–C": 0.398, "Molière": 0.401}, "formulas'_errors_in_%_of_r²SCAN's_area": {"ZBL": 6.2, "Kr–C": 12.7, "Molière": 13.6}, "nuclear_stopping": {"H on Mn": {"energy_in_the_laboratory_eV": 306, "eV_Å²": {"r²SCAN": 3.82, "ZBL": 4.05}}, "Mn on H": {"energy_in_the_laboratory_eV": 16651, "eV_Å²": {"r²SCAN": 208.0, "ZBL": 221.0}}}}, {"energy_eV": 1000, "area_Å²": {"r²SCAN": 0.119, "LDA": 0.119, "PBE0": 0.119, "ωB97M-V": 0.119, "Hartree–Fock": 0.119, "MP2": 0.119, "CCSD(T)": 0.119, "ZBL": 0.119, "Kr–C": 0.123, "Molière": 0.119}, "formulas'_errors_in_%_of_r²SCAN's_area": {"ZBL": 0.0, "Kr–C": 3.5, "Molière": -0.4}, "nuclear_stopping": {"H on Mn": {"energy_in_the_laboratory_eV": 1018, "eV_Å²": {"r²SCAN": 4.29, "ZBL": 4.29}}, "Mn on H": {"energy_in_the_laboratory_eV": 55502, "eV_Å²": {"r²SCAN": 234.0, "ZBL": 234.0}}}}, {"energy_eV": 3000, "area_Å²": {"r²SCAN": 0.0335, "LDA": 0.0335, "PBE0": 0.0335, "ωB97M-V": 0.0335, "Hartree–Fock": 0.0336, "MP2": 0.0335, "CCSD(T)": 0.0335, "ZBL": 0.0338, "Kr–C": 0.0348, "Molière": 0.0328}, "formulas'_errors_in_%_of_r²SCAN's_area": {"ZBL": 0.8, "Kr–C": 3.7, "Molière": -2.0}, "nuclear_stopping": {"H on Mn": {"energy_in_the_laboratory_eV": 3055, "eV_Å²": {"r²SCAN": 3.62, "ZBL": 3.65}}, "Mn on H": {"energy_in_the_laboratory_eV": 166506, "eV_Å²": {"r²SCAN": 197.0, "ZBL": 199.0}}}}]}, "electronic_states": {"about": "In r²SCAN. The screening is the energy as a share of the bare nuclei's repulsion. The spin is the excess of electrons with one spin over those with the other, or 2S. Where S² is well over S(S + 1), the determinant mixes several spin states, and its spin needn't be the true ground state's. Other methods' spins are given where their lowest configuration's differs. A dipole is positive if the second atom's end is. The next configuration's energy is over the lowest's, and is given only where one that was run lies within 1 eV. It has to differ in its numbers of σ, π, δ or φ electrons, or of doubly filled orbitals.", "values": [{"distance_Å": 0.05, "screening": 0.701, "electrons": "14 σ, 10 π, 2 δ", "spin": 4, "S²": 6.02, "highest_filled_level_eV": -4.2, "dipole_D": 0.33, "next_configuration_eV": 0.05, "starts_tried": 21}, {"distance_Å": 0.07, "screening": 0.623, "electrons": "14 σ, 10 π, 2 δ", "spin": 4, "S²": 6.02, "highest_filled_level_eV": -4.23, "dipole_D": 0.45, "next_configuration_eV": 0.11, "starts_tried": 21}, {"distance_Å": 0.1, "screening": 0.528, "electrons": "14 σ, 10 π, 2 δ", "spin": 4, "S²": 6.02, "highest_filled_level_eV": -4.33, "dipole_D": 0.51, "next_configuration_eV": 0.21, "starts_tried": 20}, {"distance_Å": 0.125, "screening": 0.467, "electrons": "14 σ, 10 π, 2 δ", "spin": 4, "S²": 6.02, "highest_filled_level_eV": -4.45, "dipole_D": 0.54, "next_configuration_eV": 0.21, "starts_tried": 19}, {"distance_Å": 0.15, "screening": 0.418, "electrons": "14 σ, 10 π, 2 δ", "spin": 4, "S²": 6.02, "highest_filled_level_eV": -4.58, "dipole_D": 0.58, "next_configuration_eV": 0.17, "starts_tried": 19}, {"distance_Å": 0.2, "screening": 0.338, "electrons": "14 σ, 10 π, 2 δ", "spin": 4, "S²": 6.02, "highest_filled_level_eV": -4.68, "dipole_D": 0.67, "next_configuration_eV": 0.13, "starts_tried": 19}, {"distance_Å": 0.25, "screening": 0.273, "electrons": "14 σ, 10 π, 2 δ", "spin": 4, "S²": 6.02, "highest_filled_level_eV": -4.67, "dipole_D": 0.73, "next_configuration_eV": 0.12, "starts_tried": 19}, {"distance_Å": 0.3, "screening": 0.218, "electrons": "14 σ, 10 π, 2 δ", "spin": 4, "S²": 6.02, "highest_filled_level_eV": -4.67, "dipole_D": 0.81, "next_configuration_eV": 0.16, "starts_tried": 19}, {"distance_Å": 0.35, "screening": 0.173, "electrons": "14 σ, 10 π, 2 δ", "spin": 4, "S²": 6.02, "highest_filled_level_eV": -4.7, "dipole_D": 0.89, "next_configuration_eV": 0.25, "starts_tried": 19}, {"distance_Å": 0.4, "screening": 0.138, "electrons": "14 σ, 10 π, 2 δ", "spin": 4, "S²": 6.02, "highest_filled_level_eV": -4.73, "dipole_D": 0.98, "next_configuration_eV": 0.38, "starts_tried": 19}, {"distance_Å": 0.45, "screening": 0.111, "electrons": "14 σ, 10 π, 2 δ", "spin": 4, "S²": 6.02, "highest_filled_level_eV": -4.76, "dipole_D": 1.07, "next_configuration_eV": 0.53, "starts_tried": 19}, {"distance_Å": 0.5, "screening": 0.0892, "electrons": "14 σ, 10 π, 2 δ", "spin": 4, "S²": 6.02, "highest_filled_level_eV": -4.79, "dipole_D": 1.16, "next_configuration_eV": 0.67, "starts_tried": 19}, {"distance_Å": 0.6, "screening": 0.0593, "electrons": "14 σ, 10 π, 2 δ", "spin": 4, "S²": 6.02, "highest_filled_level_eV": -4.77, "dipole_D": 1.29, "next_configuration_eV": 0.86, "starts_tried": 19}, {"distance_Å": 0.7, "screening": 0.0399, "electrons": "14 σ, 10 π, 2 δ", "spin": 4, "S²": 6.02, "highest_filled_level_eV": -4.68, "dipole_D": 1.36, "next_configuration_eV": 0.89, "starts_tried": 19}, {"distance_Å": 0.8, "screening": 0.0264, "electrons": "14 σ, 10 π, 2 δ", "spin": 4, "S²": 6.03, "highest_filled_level_eV": -4.55, "dipole_D": 1.38, "next_configuration_eV": 0.87, "starts_tried": 20}, {"distance_Å": 0.9, "screening": 0.0164, "electrons": "14 σ, 10 π, 2 δ", "spin": 4, "S²": 6.03, "highest_filled_level_eV": -4.41, "dipole_D": 1.37, "next_configuration_eV": 0.83, "starts_tried": 20}, {"distance_Å": 1.0, "screening": 0.00893, "electrons": "14 σ, 10 π, 2 δ", "spin": 4, "S²": 6.06, "highest_filled_level_eV": -4.29, "dipole_D": 1.33, "next_configuration_eV": 0.8, "starts_tried": 20}, {"distance_Å": 1.1, "screening": 0.00327, "electrons": "14 σ, 10 π, 2 δ", "spin": 4, "S²": 6.09, "highest_filled_level_eV": -4.19, "dipole_D": 1.29, "next_configuration_eV": 0.78, "starts_tried": 19}, {"distance_Å": 1.2, "screening": -0.000921, "electrons": "14 σ, 10 π, 2 δ", "spin": 4, "S²": 6.16, "highest_filled_level_eV": -4.12, "dipole_D": 1.24, "spin_in_other_methods": {"Hartree–Fock": 6}, "next_configuration_eV": 0.56, "starts_tried": 17}, {"distance_Å": 1.3, "screening": -0.00394, "electrons": "14 σ, 10 π, 2 δ", "spin": 4, "S²": 6.24, "highest_filled_level_eV": -4.09, "dipole_D": 1.19, "spin_in_other_methods": {"Hartree–Fock": 6, "MP2": 6}, "next_configuration_eV": 0.3, "starts_tried": 17}]}, "convergence_with_the_basis": [{"distance_Å": 0.07, "r²SCAN_eV": {"double_zeta": 3204.2, "triple_zeta": 3203.3, "quadruple_zeta": 3203.2}, "triple_over_quadruple_in_%": 0.0}, {"distance_Å": 0.3, "r²SCAN_eV": {"double_zeta": 261.9, "triple_zeta": 261.5, "quadruple_zeta": 261.4}, "triple_over_quadruple_in_%": 0.0}, {"distance_Å": 0.6, "r²SCAN_eV": {"double_zeta": 35.8, "triple_zeta": 35.58, "quadruple_zeta": 35.49}, "triple_over_quadruple_in_%": 0.3}, {"distance_Å": 1.0, "r²SCAN_eV": {"double_zeta": 3.274, "triple_zeta": 3.214, "quadruple_zeta": 3.191}, "triple_over_quadruple_in_%": 0.7}], "against_VASP": {"about": "How close VASP's PAW files can come. These are other runs than those above: r²SCAN without spin and with Fermi smearing of 0.3 eV, for the pair and its atoms, so that both codes treat spin and occupations alike. The values are free energies. VASP had its PBE-made files, a cubic box of 11 Å and the stated cutoff. Its error is against PySCF with all electrons, and includes those of its frozen cores, its overlapping spheres, its cutoff and its box, and that of PySCF's basis. The box's reached 3.5% in tests with Cs, at 3 eV. VASP's error is given as a percentage only where the all-electron repulsion is over 3 eV. A null is a run that didn't converge or finish, as VASP's may not where its spheres overlap far.", "values": [{"distance_Å": 0.35, "all_electrons_eV": 174.3, "VASP_eV": {"H and Mn at 400 eV": 129.8, "H and Mn_pv at 400 eV": 206.0, "H_h_GW and Mn_sv_GW at 900 eV": 217.4}, "error_in_%": {"H and Mn at 400 eV": -25.5, "H and Mn_pv at 400 eV": 18.2, "H_h_GW and Mn_sv_GW at 900 eV": 24.8}}, {"distance_Å": 0.4, "all_electrons_eV": 120.4, "VASP_eV": {"H and Mn at 400 eV": 97.62, "H and Mn_pv at 400 eV": 150.6, "H_h_GW and Mn_sv_GW at 900 eV": 155.4}, "error_in_%": {"H and Mn at 400 eV": -18.9, "H and Mn_pv at 400 eV": 25.1, "H_h_GW and Mn_sv_GW at 900 eV": 29.0}}, {"distance_Å": 0.45, "all_electrons_eV": 84.79, "VASP_eV": {"H and Mn at 400 eV": 73.84, "H and Mn_pv at 400 eV": 110.7, "H_h_GW and Mn_sv_GW at 900 eV": 111.1}, "error_in_%": {"H and Mn at 400 eV": -12.9, "H and Mn_pv at 400 eV": 30.5, "H_h_GW and Mn_sv_GW at 900 eV": 31.1}}, {"distance_Å": 0.5, "all_electrons_eV": 60.74, "VASP_eV": {"H and Mn at 400 eV": 55.99, "H and Mn_pv at 400 eV": 81.51, "H_h_GW and Mn_sv_GW at 900 eV": 79.39}, "error_in_%": {"H and Mn at 400 eV": -7.8, "H and Mn_pv at 400 eV": 34.2, "H_h_GW and Mn_sv_GW at 900 eV": 30.7}}, {"distance_Å": 0.6, "all_electrons_eV": 32.4, "VASP_eV": {"H and Mn at 400 eV": 32.09, "H and Mn_pv at 400 eV": 44.01, "H_h_GW and Mn_sv_GW at 900 eV": 40.21}, "error_in_%": {"H and Mn at 400 eV": -0.9, "H and Mn_pv at 400 eV": 35.8, "H_h_GW and Mn_sv_GW at 900 eV": 24.1}}, {"distance_Å": 0.7, "all_electrons_eV": 17.58, "VASP_eV": {"H and Mn at 400 eV": 17.99, "H and Mn_pv at 400 eV": 23.19, "H_h_GW and Mn_sv_GW at 900 eV": 20.18}, "error_in_%": {"H and Mn at 400 eV": 2.3, "H and Mn_pv at 400 eV": 31.9, "H_h_GW and Mn_sv_GW at 900 eV": 14.8}}, {"distance_Å": 0.8, "all_electrons_eV": 9.108, "VASP_eV": {"H and Mn at 400 eV": 9.464, "H and Mn_pv at 400 eV": 11.49, "H_h_GW and Mn_sv_GW at 900 eV": 9.781}, "error_in_%": {"H and Mn at 400 eV": 3.9, "H and Mn_pv at 400 eV": 26.2, "H_h_GW and Mn_sv_GW at 900 eV": 7.4}}, {"distance_Å": 0.9, "all_electrons_eV": 3.938, "VASP_eV": {"H and Mn at 400 eV": 4.191, "H and Mn_pv at 400 eV": 4.857, "H_h_GW and Mn_sv_GW at 900 eV": 4.06}, "error_in_%": {"H and Mn at 400 eV": 6.4, "H and Mn_pv at 400 eV": 23.3, "H_h_GW and Mn_sv_GW at 900 eV": 3.1}}, {"distance_Å": 1.0, "all_electrons_eV": 0.679, "VASP_eV": {"H and Mn at 400 eV": 0.86, "H and Mn_pv at 400 eV": 1.025, "H_h_GW and Mn_sv_GW at 900 eV": 0.695}}, {"distance_Å": 1.1, "all_electrons_eV": -1.379, "VASP_eV": {"H and Mn at 400 eV": -1.254, "H and Mn_pv at 400 eV": -1.229, "H_h_GW and Mn_sv_GW at 900 eV": -1.369}}, {"distance_Å": 1.2, "all_electrons_eV": -2.647, "VASP_eV": {"H and Mn at 400 eV": -2.57, "H and Mn_pv at 400 eV": -2.571, "H_h_GW and Mn_sv_GW at 900 eV": -2.642}}, {"distance_Å": 1.3, "all_electrons_eV": -3.388, "VASP_eV": {"H and Mn at 400 eV": -3.344, "H and Mn_pv at 400 eV": -3.342, "H_h_GW and Mn_sv_GW at 900 eV": -3.378}}, {"distance_Å": 1.4, "all_electrons_eV": -3.773, "VASP_eV": {"H and Mn at 400 eV": -3.749, "H and Mn_pv at 400 eV": -3.746, "H_h_GW and Mn_sv_GW at 900 eV": -3.764}}]}, "notes_on_the_results": {"doubts": ["At 1.1, 1.2, 1.3 Å a coupled-cluster amplitude is over 0.25, so one determinant describes the pair poorly, and MP2 and CCSD(T) are less sure there."]}, "run_times": ["a free atom's levels in PySCF, in r²SCAN and then Hartree–Fock, to choose its frozen core, 2 runs (1 atoms): 2 to 7 s each on 16 vCPUs (AMD EPYC).", "all-electron runs of a free atom in PySCF: a search of its configurations in r²SCAN, and then LDA, PBE0, ωB97M-V, Hartree–Fock, MP2 and CCSD(T), 2 runs (1 atoms): 9 to 100 s each on 16 vCPUs (AMD EPYC, Intel Xeon).", "all-electron runs of the pair at each distance in PySCF: a search of its configurations in r²SCAN, and then LDA, PBE0, ωB97M-V, Hartree–Fock, MP2 and CCSD(T) (2 atoms): 1,899 s on 16 vCPUs (AMD EPYC).", "a search of the pair's configurations, in all-electron Hartree–Fock in PySCF (2 atoms): 116 s on 16 vCPUs (AMD EPYC).", "all-electron runs of a free atom in PySCF, from each high-spin filling of its s and d orbitals: r²SCAN, LDA, PBE0, ωB97M-V, Hartree–Fock, MP2 and CCSD(T) (1 atoms): 86 s on 16 vCPUs (AMD EPYC).", "all-electron r²SCAN single points without spin in PySCF, of the pair and its atoms (2 atoms): 31 s on 16 vCPUs (AMD EPYC)."]}